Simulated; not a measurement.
{"formula": "BaCaGaF7", "space_group": "P2/c", "property": "Seebeck coefficient against doping and temperature", "of": {"carriers": "holes"}, "method": {"name": "Boltzmann equation at a constant relaxation time, on r²SCAN's bands with spin–orbit coupling", "program": "The DFT code and BoltzTraP2 26.3.1", "known_error": "In our only tests with gaps over 1 eV in r²SCAN, on three oxides and TiCoSb, whose gaps reach 2.2 eV, it fell short of all 14 measured coefficients, typically by a third. Our checks add no k-points between the lines that a note describes, so a value can occasionally be off by several times what they show, above all where many bands cross near an edge, as in a supercell."}, "notes": ["Each mass is that of one parabolic band with as many holes and the same conductivity or Seebeck coefficient.", "While one sign of carrier conducts, the coefficient depends on how the relaxation time changes with energy, and not on its length. The second set of values has scattering in proportion to the density of states, which in doped crystals missed measurements by more, nearly always falling short, and sometimes had the wrong sign.", "Doping only moves the Fermi level in the static crystal's bands, which is crude at 10²¹ per cm³. Phonon drag and polarons are left out, and whether the crystal can be so doped or so heated isn't calculated.", "The remaining notes are on the crystal's structure and ground state.", "The gap of a halide in r²SCAN is typically 25 to 35% too narrow, by our tests."], "caution": "Some of these results are doubtful; see the notes after them.", "structure": {"cell": {"a": 5.4, "b": 5.417, "c": 19.563, "beta": 103.68}, "sites": [["Ba", "4g", 0.1806, 0.2389, 0.4318], ["Ca", "2e", 0, 0.676, 0.25], ["Ca", "2f", 0.5, 0.2061, 0.25], ["Ga", "4g", 0.3203, 0.2268, 0.6193], ["F", "4g", 0.004, 0.2834, 0.942], ["F", "4g", 0.1525, 0.0255, 0.6773], ["F", "4g", 0.2325, 0.3688, 0.309], ["F", "4g", 0.2537, 0.4936, 0.6751], ["F", "4g", 0.3405, 0.0562, 0.064], ["F", "4g", 0.3756, 0.1317, 0.8163], ["F", "4g", 0.4699, 0.4102, 0.5611]], "relaxed_in": "r²SCAN", "starting_structure": "a calculated one from the Materials Project"}, "values": {"net_doping_per_cm3": [1e+18, 1e+19, 1e+20, 1e+21], "seebeck_coefficient_microvolt_per_K": {"300 K": [743, 544, 345, 141], "600 K": [780, 582, 383, 181], "900 K": [835, 636, 438, 245]}, "seebeck_coefficient_with_scattering_by_density_of_states_microvolt_per_K": {"300 K": [724, 526, 327, 125], "600 K": [784, 585, 387, 190], "900 K": [849, 651, 453, 262]}, "seebeck_coefficient_by_axis_microvolt_per_K": {"best conducting": {"300 K": [749, 550, 351, 146], "600 K": [769, 570, 371, 164], "900 K": [803, 604, 406, 207]}, "second": {"300 K": [732, 534, 335, 129], "600 K": [792, 594, 395, 200], "900 K": [864, 666, 468, 278]}, "third": {"300 K": [null, null, null, null], "600 K": [null, null, null, null], "900 K": [null, null, null, null]}}, "conductivity_over_relaxation_time_1e18_per_ohm_m_s": {"300 K": [0.00077, 0.0077, 0.076, 0.64], "600 K": [0.00042, 0.0042, 0.041, 0.36], "900 K": [0.00032, 0.0032, 0.032, 0.3]}, "conductivity_over_relaxation_time_by_axis_1e18_per_ohm_m_s": {"best conducting": {"300 K": [0.0014, 0.014, 0.13, 1.2], "600 K": [0.00074, 0.0074, 0.073, 0.64], "900 K": [0.00051, 0.0051, 0.051, 0.46]}, "second": {"300 K": [0.0009, 0.009, 0.088, 0.71], "600 K": [0.00048, 0.0048, 0.047, 0.41], "900 K": [0.00041, 0.0041, 0.041, 0.39]}, "third": {"300 K": [null, null, null, null], "600 K": [null, null, null, null], "900 K": [null, null, null, null]}}, "fermi_level_below_the_valence_band_top_eV": {"300 K": [-0.19, -0.13, -0.07, 0.0], "600 K": [-0.41, -0.29, -0.17, -0.05], "900 K": [-0.64, -0.47, -0.29, -0.1]}, "conductivity_mass_in_electron_masses": {"300 K": [36, 36, 37, 44], "600 K": [67, 67, 68, 78], "900 K": [87, 87, 88, 95]}, "seebeck_mass_in_electron_masses": {"300 K": [6.9, 6.9, 6.8, 5.6], "600 K": [4.6, 4.6, 4.6, 4.1], "900 K": [4.7, 4.7, 4.7, 4.7]}, "highest_power_factor_over_relaxation_time_1e10_W_per_m_K2_s": {"300 K": 1.5, "600 K": 1.2, "900 K": 1.8}, "doping_at_that_power_factor_per_cm3": {"300 K": 5e+20, "600 K": 8e+20, "900 K": 1e+21}, "seebeck_coefficient_at_that_power_factor_microvolt_per_K": {"300 K": 197, "600 K": 202, "900 K": 245}, "gap_of_these_bands_eV": 7.12}, "ground_state": {"method": "r²SCAN", "program": "dft", "energy_above_hull_meV_per_atom": 0, "magnetic_order": "none"}, "notes_on_the_results": {"notes": ["The holes are so heavy that they may hop rather than move in bands, which the calculation assumes.", "The bands have a gap of 7.12 eV, against a gap of 7.12 eV without spin–orbit coupling.", "The sums count the calculated bands' states within 1.2 eV of the band edges, with BoltzTraP2's limit on the Fermi function's argument (fd._FD_XMAX) set to 60. For the second set, our script finds the mean squared velocity at each energy in bins of 0.005 meV, on up to eight randomly shifted k-meshes.", "BoltzTraP2 interpolated the bands from 780 k-points that symmetry leaves distinct, and misses further points near the edges by about 1 meV. The crystal's lattice planes lie up to 19.0 Å apart, so each k-point near a band edge was put on a line of 16 across the zone, at right angles to those planes. As a check, the sums were repeated with lines of half as many, and with a Fourier series that is smoother from one line to the next, each time with other random shifts. That changes the given tables of Seebeck coefficients and conductivities by 2% or less, with a coefficient's size taken as at least 86 μV/K and at most 500. Any that it changes by over 5%, or doesn't give, is null, as is an axis's coefficient wherever its conductivity is. So is any mass or power factor that rests on one, or itself changes by over 10%, or whose best doping isn't settled.", "The values without an axis are for grains of all orientations side by side. In so low a symmetry the axes are the conductivity's principal ones, which are found anew at each doping and temperature. It can conduct under 5% as well along the third as it does at best, so the coefficient there is of little use.", "The highest power factor is sought among the dopings of 10¹⁷ to 10²¹ per cm³ that give the coefficient the carriers' own sign, and leave the Fermi level within 0.5 eV of the gap. At 900 K it is still rising at one of those limits."]}, "run_times": {"this_property": ["r²SCAN+SOC single point with band energies, 3 runs (40 atoms, 18 k-points): from 85 s (bands at 25 k-points) to 2.7 min (bands at 49 k-points) on 16 vCPUs (Intel Xeon), summing to 6.0 min.", "r²SCAN+SOC single point with band energies, 6 runs (40 atoms, 18 k-points): from 2.9 min to 7.4 min (both of those: bands at 114 k-points) on 16 vCPUs (Intel Xeon), summing to 27 min.", "BoltzTraP2, band interpolation and Boltzmann transport, 3 runs (40 atoms, 38 bands): from 39 s (396 irreducible k-points) to 83 s (780 irreducible k-points) on 4 vCPUs (Intel Xeon), summing to 3.4 min.", "Together these used 9.0 vCPU-hours."]}}